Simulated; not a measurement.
{"formula": "AgAuBi", "space_group": "F-43m", "property": "relaxed structure and formation energy", "method": {"name": "r²SCAN", "program": "dft", "known_error": "On compounds other than oxides and halides in our tests, it missed measured formation enthalpies by 0.06 eV per atom and volumes by 1.6% on average. Its competing phases and elements may have used any of our builds. Put on one zero, their energies agreed within 0.13 meV per atom in nine of ten, but about one magnetic run in fifty ended in another state."}, "notes": ["A learned potential took the relaxation's first steps, and DFT finished it. No distortion of lower symmetry was looked for, except any that an order of spins or orbitals brings, so the crystal may be unstable against one.", "The values with spin–orbit coupling rest on a further run, with no atom moved. All the others leave it out. In our tests on four compounds of Pb, formation energies lay 0.12 eV per atom below measured enthalpies on average without the coupling, and 0.03 below with it.", "The hull is built from a list of measured and predicted phases of these elements, in the same method. Most of those were relaxed by a learned potential and then loosely by DFT, which in a few left the potential's cell as it was.", "In our tests the cohesive energies of 22 transition metals missed by 0.4 eV per atom on average, and a compound carries its elements' errors in proportion.", "Without spin–orbit coupling, which lowers free atoms of Tl, Pb, Bi and Po, the cohesive energy is too high.", "The states at the Fermi level are averaged over about 0.1 eV.", "The formation energy is relative to fcc Ag, fcc Au and rhombohedral Bi.", "Our list of phases has no other structure of this formula, so none was compared."], "structure": {"cell": {"a": 6.622}, "sites": [["Ag", "4a", 0, 0, 0], ["Au", "4c", 0.25, 0.25, 0.25], ["Bi", "4b", 0.5, 0.5, 0.5]], "relaxed_in": "r²SCAN", "before_relaxation": {"source": "a calculated one from the Alexandria database", "space_group": "F-43m", "cell": {"a": 6.686}, "sites": [["Ag", "4a", 0, 0, 0], ["Au", "4c", 0.25, 0.25, 0.25], ["Bi", "4b", 0.5, 0.5, 0.5]]}}, "values": {"formation_energy_eV_per_atom": 0.019, "energy_above_hull_meV_per_atom": 71, "cohesive_energy_eV_per_atom": 2.84, "band_gap_eV": 0.0, "states_at_fermi_level_per_eV_per_atom": 0.32, "unenhanced_sommerfeld_coefficient_mJ_per_K2_per_mol_of_atoms": 0.76, "density_g_per_cm3": 11.75, "volume_Å3_per_atom": 24.2, "magnetic_order": "none", "formation_energy_with_spin_orbit_eV_per_atom": 0.055, "band_gap_with_spin_orbit_eV": 0.0, "states_at_fermi_level_with_spin_orbit_per_eV_per_atom": 0.36, "dimensions_of_bonding": 3, "is_polar": false, "nearest_neighbours_Å": {"Ag–Au": 2.87, "Au–Bi": 2.87}, "neighbours": {"Ag": "4 Au at 2.87 Å and 6 Bi at 3.31 Å", "Au": "4 Bi at 2.87 Å and 4 Ag at 2.87 Å", "Bi": "4 Au at 2.87 Å and 6 Ag at 3.31 Å"}, "lowest_mixture_of_other_formulas": [{"formula": "AgAu", "space_group": "P4/mmm", "share_of_atoms": 0.667, "formation_energy_eV_per_atom": -0.079, "structure_is_by_analogy": true}, {"formula": "Bi", "share_of_atoms": 0.333}], "energy_above_that_mixture_meV_per_atom": 71}, "notes_on_the_results": {"notes": ["No lower state came from starting with parallel spins."]}, "run_times": {"relaxation_and_ground_state": ["The learned potential PET-MAD, first guess at the structure, which DFT may not use (3 atoms): 12 s on 4 vCPUs (AMD EPYC).", "r²SCAN single point, 4 runs (3 atoms): from 4 s (432 k-points, light settings) to 6 s (432 k-points, spin-polarised, light settings) on 4 vCPUs (Intel Xeon), summing to 22 s.", "r²SCAN relaxation, 2 runs (3 atoms, 4 steps): 7 s (8×8×8 k-mesh) and 15 s (14×14×14 k-mesh) on 4 vCPUs (Intel Xeon).", "r²SCAN single point with band energies (3 atoms, 9×9×9 k-mesh, bands at 108 k-points): 7 s on 4 vCPUs (Intel Xeon).", "r²SCAN single point with density of states (3 atoms, 12×12×12 k-mesh): 15 s on 4 vCPUs (Intel Xeon).", "r²SCAN+SOC single point with density of states (3 atoms, 12×12×12 k-mesh): 29 s on 4 vCPUs (Intel Xeon).", "Together these used 7.1 vCPU-minutes."]}}